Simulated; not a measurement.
{"material": "amorphous SiO₂/largely crystalline HfO₂ with an oxide layer of C, at 10.9×10¹⁴ cations/cm²", "family": "thinner and thicker dipole layers between amorphous silica and largely crystalline hafnia", "design": {"dopant": "C", "codopant": null, "share": 50, "cations": 12}, "added_cations_1e14_per_cm2": {"C": 10.88}, "method": "Learned potentials made this structure. NEP89 quenched the two films, and PET-MAD relaxed them, and then, with every mass set to 25 u, melted the middle of the stack at 5000 K, held it at 3200 K for 4.5 ps, cooled it to 1400 K in 9 ps and then to 100 K, and relaxed it. r²SCAN at 500 eV (PAW, Γ point, dipole correction) then relaxed it for up to 12 steps, towards 0.12 eV/Å. Atoms tagged 0 stayed where the potentials put them, and those tagged 2 moved as one body. The undoped stacks' and crystalline oxides' values were calculated beforehand in the DFT code, with the same PAW files. A threshold shift is the vacuum step of a blank, which is the same stack with a layer of HfO₂, less this stack's. In trials with C alone, at eight cations a cell, no chain of bonds joined the silica to the hafnia in 12 of 16 cells. The shift of such a cell is that of two separate faces with the oxide between them, and not of a bonded gate stack. About half of the carbon was free CO₂. The blank's layer has as many cations as this one. What HSE06 adds to the blank is taken from a blank with eight. No cell was tested for whether bonds still join the silica to the hafnia.", "check_against_measurements": "At this dose the method failed its check. With La, Al and Y, mean shifts from the blank were 0.37 V off, where predicting no shift gives 0.29, though the three came out in the measured order. From the stack with no layer, which wasn't the check's zero, they were 0.20 V off. The measured values were interpolated or scaled from other doses, and the other elements and quantities are unchecked at this one. No measured shift was compared for C.", "limits": "There is no silicon channel, gate metal or fixed charge, and the layer was put at the interface by hand. The potentials have no explicit long-range electrostatics. PET-MAD's energies favour large dipoles more than r²SCAN's do, so it probably exaggerates differences between layers. The slab's free faces can set its gap. The melt's height is fixed by an assumed volume for each oxide, which the added thickness mostly repeats.", "note": "This is one small glass. Its step scatters from glass to glass by 0.6 to 1.2 V, depending on the layer, so only the mean of many is a prediction. A state's shares are as the DFT code divides it among the atoms, and another division would give other shares.", "zero_of_the_shifts": "The blank only adds HfO₂ to HfO₂, which should shift nothing, yet its vacuum step lies 0.41 ± 0.05 V from that of the stack with no layer, for an unknown cause. So the zero of these shifts is unsure by about that much, and those from the blank were mostly more negative than the measured ones.", "r2SCAN": {"vacuum_step_hafnia_less_silica_eV": -1.133, "slab_gap_eV": 3.49, "highest_filled_state_shares": {"Si": 0.0, "O": 0.95, "Hf": 0.02, "C": 0.03}, "lowest_empty_state_shares": {"Si": 0.01, "O": 0.4, "Hf": 0.59, "C": 0.0}, "threshold_shift_V": -1.428, "largest_force_left_eV_per_angstrom": 0.223, "dopants": {"C": {"effective_coordination_number": 2.18, "oxygen_bond_angstrom": 1.189, "share_of_its_oxygens_on_Si": 0.07, "share_of_its_oxygens_on_Hf": 0.26}}, "Si_O_Si_bridges": 47, "oxygens_on_one_Si": 2, "O_O_bonds": 0}, "structure_from_the_learned_potentials": {"cell_angstrom": [10.5, 10.5, 32.0], "elements": "Si O O O O O Si Si Si O O Si O O O O Si O Si O O Si Si O O O Si O O Si O O Si Si O Si O Si O O Si Si Si O O O O O Si O O O O O O O O O Si O O O Si O Si O Si O O O Si O Hf Hf Hf O O O O O O O O O O O O Hf Hf Hf O O Hf Hf Hf O Hf Hf O Hf Hf O O O O O Hf O O O Hf Hf O Hf O O O Hf O Hf O O O O O O O O Hf O O O O O O Hf Hf Hf O Hf O O O O O O C O C O O C O O C O O O O C O O O C O O O C O O C C O O O C C O C O", "tags": "111000101110100101011000000101000111100011001001010100101011011010010101222211222112211111121122212121211122111121112212211112222212212122211122111111111111111111111111111111111111", "positions_angstrom": [[1.157, 5.289, 10.566], [8.922, 5.199, 9.716], [4.593, 0.151, 9.804], [1.648, 9.165, 5.506], [3.771, 7.743, 5.128], [7.476, 1.032, 5.769], [2.478, 1.232, 12.071], [8.667, 5.42, 8.182], [8.992, 5.323, 11.315], [0.898, 1.145, 12.453], [7.59, 4.74, 11.881], [5.131, 8.196, 5.915], [0.296, 9.028, 11.815], [7.151, 5.95, 8.062], [3.136, 3.356, 7.071], [6.013, 6.682, 10.681], [9.757, 3.975, 6.16], [10.465, 4.637, 11.523], [4.71, 3.02, 7.043], [2.952, 2.573, 11.244], [1.596, 4.44, 9.223], [0.182, 9.459, 6.122], [2.316, 7.725, 5.824], [6.136, 0.165, 7.791], [9.752, 8.157, 5.785], [8.655, 4.036, 7.348], [6.038, 0.501, 6.232], [0.082, 0.51, 10.082], [9.465, 2.635, 5.354], [3.429, 3.969, 11.966], [4.958, 1.707, 6.105], [1.26, 6.576, 5.405], [10.224, 6.617, 5.97], [3.818, 9.432, 10.57], [2.663, 10.351, 11.248], [7.91, 10.01, 10.864], [9.078, 6.884, 11.772], [5.891, 5.716, 7.073], [1.317, 1.88, 8.373], [0.708, 3.971, 6.877], [5.743, 1.039, 9.095], [6.146, 5.498, 11.845], [0.189, 0.71, 8.532], [9.818, 6.382, 7.541], [8.914, 8.886, 10.088], [0.458, 9.828, 7.698], [9.933, 0.17, 5.406], [7.073, 0.696, 10.054], [9.016, 1.282, 6.122], [0.88, 7.004, 15.431], [6.062, 6.858, 5.899], [8.86, 0.316, 11.925], [9.345, 1.273, 7.743], [4.539, 5.926, 7.965], [3.483, 8.119, 9.649], [2.402, 7.455, 7.434], [0.658, 6.862, 10.284], [9.585, 5.311, 5.232], [10.446, 0.12, 11.644], [4.985, 4.376, 11.749], [4.741, 8.423, 7.486], [1.945, 9.42, 17.243], [10.018, 7.915, 10.922], [5.104, 2.772, 8.588], [5.89, 7.863, 11.857], [5.697, 9.625, 5.409], [1.774, 3.389, 7.942], [2.501, 5.208, 11.5], [5.662, 4.224, 6.474], [9.265, 9.578, 15.935], [3.788, 7.325, 8.241], [4.519, 8.709, 11.842], [4.422, 4.511, 26.432], [7.922, 9.764, 26.45], [6.171, 1.847, 25.335], [7.922, 0.732, 25.058], [8.912, 8.018, 20.829], [2.286, 9.32, 14.082], [6.173, 8.469, 26.82], [4.423, 3.258, 24.847], [7.925, 8.513, 24.865], [5.846, 7.285, 23.178], [4.172, 8.462, 20.898], [6.169, 5.659, 26.865], [6.168, 0.413, 26.871], [5.646, 1.213, 19.71], [5.872, 4.49, 22.886], [9.841, 1.922, 21.23], [4.501, 8.983, 22.731], [2.757, 7.234, 20.259], [0.071, 10.109, 22.107], [4.422, 0.731, 25.05], [9.732, 5.914, 21.406], [1.055, 8.468, 22.726], [4.421, 9.766, 26.447], [0.921, 0.732, 25.051], [0.921, 4.513, 26.438], [7.696, 3.872, 22.871], [4.424, 8.511, 24.864], [6.764, 1.024, 21.509], [7.92, 4.511, 26.436], [8.895, 5.551, 14.431], [2.672, 0.415, 26.868], [10.417, 3.952, 20.989], [9.643, 2.244, 23.194], [7.638, 7.157, 15.531], [2.673, 7.101, 25.344], [9.668, 3.219, 26.811], [9.678, 4.893, 23.169], [1.504, 2.079, 22.061], [4.283, 5.572, 22.709], [10.027, 9.542, 20.044], [9.675, 8.472, 26.821], [7.752, 7.926, 22.544], [8.697, 10.109, 18.12], [8.077, 1.593, 15.276], [7.922, 5.987, 25.052], [9.671, 1.85, 25.339], [2.654, 9.915, 22.91], [9.673, 7.102, 25.346], [2.673, 5.66, 26.865], [8.513, 0.378, 20.729], [6.524, 9.608, 22.293], [9.697, 7.499, 23.199], [0.261, 8.513, 18.412], [2.673, 3.22, 26.803], [0.917, 3.259, 24.854], [9.673, 0.415, 26.872], [2.672, 1.848, 25.334], [7.921, 3.26, 24.85], [8.639, 4.962, 17.306], [9.671, 5.66, 26.866], [0.923, 5.984, 25.051], [7.91, 2.803, 21.169], [0.922, 8.51, 24.864], [0.909, 3.816, 22.882], [0.922, 9.766, 26.446], [6.172, 7.102, 25.344], [6.17, 3.217, 26.804], [2.129, 0.431, 21.182], [1.574, 8.985, 20.626], [0.848, 2.193, 15.385], [4.423, 5.984, 25.047], [2.672, 8.472, 26.818], [3.853, 5.713, 20.814], [4.424, 0.719, 21.486], [8.256, 6.362, 14.961], [6.31, 3.018, 17.274], [9.235, 5.378, 18.19], [3.413, 0.89, 19.528], [6.517, 1.951, 23.207], [8.998, 9.834, 17.018], [6.969, 9.044, 11.744], [2.975, 7.37, 23.171], [0.397, 2.411, 16.427], [10.422, 2.635, 17.463], [5.905, 9.472, 16.873], [3.25, 3.635, 13.578], [2.258, 7.49, 18.35], [5.808, 9.716, 15.744], [5.732, 9.974, 14.615], [0.521, 0.863, 19.898], [4.371, 3.974, 18.108], [3.602, 2.468, 14.184], [2.659, 4.571, 23.129], [4.077, 2.431, 15.273], [7.786, 5.963, 21.874], [1.218, 6.056, 16.006], [9.824, 5.829, 19.089], [3.72, 7.775, 15.043], [3.001, 8.555, 14.573], [7.42, 2.374, 14.727], [6.78, 3.161, 14.168], [1.079, 6.716, 21.442], [1.499, 5.1, 16.594], [1.514, 8.548, 17.951], [4.496, 0.938, 20.162], [3.372, 1.352, 13.456], [5.327, 3.483, 17.678], [6.012, 6.683, 13.02]]}, "structure_after_r2SCAN": {"cell_angstrom": [10.5, 10.5, 32.0], "elements": "Si O O O O O Si Si Si O O Si O O O O Si O Si O O Si Si O O O Si O O Si O O Si Si O Si O Si O O Si Si Si O O O O O Si O O O O O O O O O Si O O O Si O Si O Si O O O Si O Hf Hf Hf O O O O O O O O O O O O Hf Hf Hf O O Hf Hf Hf O Hf Hf O Hf Hf O O O O O Hf O O O Hf Hf O Hf O O O Hf O Hf O O O O O O O O Hf O O O O O O Hf Hf Hf O Hf O O O O O O C O C O O C O O C O O O O C O O O C O O O C O O C C O O O C C O C O", "tags": "111000101110100101011000000101000111100011001001010100101011011010010101222211222112211111121122212121211122111121112212211112222212212122211122111111111111111111111111111111111111", "positions_angstrom": [[1.16, 5.236, 10.594], [8.896, 5.204, 9.722], [4.561, 0.128, 9.803], [1.648, 9.165, 5.506], [3.771, 7.743, 5.128], [7.476, 1.032, 5.769], [2.468, 1.182, 12.158], [8.667, 5.42, 8.182], [8.987, 5.272, 11.321], [0.876, 1.104, 12.465], [7.595, 4.683, 11.911], [5.131, 8.196, 5.915], [0.292, 8.99, 11.826], [7.151, 5.95, 8.062], [3.136, 3.356, 7.071], [6.021, 6.614, 10.73], [9.757, 3.975, 6.16], [10.448, 4.559, 11.504], [4.71, 3.02, 7.043], [2.973, 2.514, 11.339], [1.613, 4.418, 9.238], [0.182, 9.459, 6.122], [2.316, 7.725, 5.824], [6.136, 0.165, 7.791], [9.752, 8.157, 5.785], [8.655, 4.036, 7.348], [6.038, 0.501, 6.232], [0.1, 0.468, 10.078], [9.465, 2.635, 5.354], [3.418, 3.92, 12.058], [4.958, 1.707, 6.105], [1.26, 6.576, 5.405], [10.224, 6.617, 5.97], [3.829, 9.4, 10.606], [2.701, 10.298, 11.356], [7.905, 9.951, 10.877], [9.095, 6.823, 11.815], [5.891, 5.716, 7.073], [1.317, 1.88, 8.373], [0.708, 3.971, 6.877], [5.73, 1.004, 9.109], [6.152, 5.444, 11.908], [0.189, 0.71, 8.532], [9.818, 6.382, 7.541], [8.91, 8.821, 10.109], [0.458, 9.828, 7.698], [9.933, 0.17, 5.406], [7.048, 0.626, 10.071], [9.016, 1.282, 6.122], [0.846, 6.485, 15.798], [6.062, 6.858, 5.899], [8.858, 0.279, 11.913], [9.345, 1.273, 7.743], [4.539, 5.926, 7.965], [3.489, 8.105, 9.66], [2.402, 7.455, 7.434], [0.663, 6.809, 10.322], [9.585, 5.311, 5.232], [10.442, 0.08, 11.639], [4.97, 4.344, 11.85], [4.741, 8.423, 7.486], [2.144, 8.908, 17.468], [10.018, 7.86, 10.952], [5.104, 2.772, 8.588], [5.911, 7.805, 11.894], [5.697, 9.625, 5.409], [1.774, 3.389, 7.942], [2.482, 5.14, 11.554], [5.662, 4.224, 6.474], [9.309, 9.631, 16.53], [3.788, 7.325, 8.241], [4.548, 8.659, 11.856], [4.801, 4.544, 27.006], [8.301, 9.796, 27.024], [6.55, 1.879, 25.909], [8.301, 0.764, 25.631], [9.309, 8.003, 21.417], [2.0, 9.186, 14.429], [6.552, 8.502, 27.393], [4.802, 3.291, 25.421], [8.304, 8.545, 25.438], [6.202, 7.295, 23.746], [4.497, 8.494, 21.458], [6.548, 5.691, 27.438], [6.547, 0.445, 27.445], [6.012, 1.265, 20.258], [6.266, 4.502, 23.481], [10.212, 1.915, 21.787], [4.875, 8.987, 23.288], [3.101, 7.203, 20.861], [0.458, 10.114, 22.67], [4.801, 0.763, 25.624], [10.088, 5.906, 21.941], [1.409, 8.474, 23.304], [4.8, 9.798, 27.02], [1.3, 0.765, 25.624], [1.3, 4.545, 27.011], [8.087, 3.876, 23.438], [4.803, 8.543, 25.437], [7.133, 1.031, 22.073], [8.299, 4.543, 27.009], [8.613, 5.311, 14.627], [3.051, 0.448, 27.442], [10.78, 3.969, 21.517], [10.015, 2.274, 23.751], [7.756, 7.131, 15.793], [3.052, 7.134, 25.918], [10.047, 3.252, 27.384], [10.079, 4.913, 23.713], [1.863, 2.076, 22.587], [4.665, 5.562, 23.315], [10.386, 9.519, 20.598], [10.054, 8.504, 27.394], [8.124, 7.923, 23.122], [8.801, 9.885, 18.779], [7.989, 1.654, 15.294], [8.301, 6.019, 25.626], [10.05, 1.882, 25.913], [3.023, 9.922, 23.467], [10.052, 7.135, 25.919], [3.052, 5.692, 27.439], [8.887, 0.364, 21.316], [6.892, 9.609, 22.849], [10.064, 7.529, 23.79], [0.534, 8.456, 18.956], [3.052, 3.252, 27.376], [1.296, 3.292, 25.427], [10.052, 0.447, 27.445], [3.051, 1.881, 25.907], [8.3, 3.292, 25.424], [8.715, 4.7, 17.725], [10.05, 5.692, 27.439], [1.302, 6.016, 25.625], [8.279, 2.8, 21.724], [1.301, 8.542, 25.437], [1.284, 3.812, 23.436], [1.301, 9.798, 27.02], [6.551, 7.134, 25.917], [6.55, 3.25, 27.378], [2.502, 0.412, 21.738], [1.912, 8.963, 21.17], [0.733, 1.924, 15.418], [4.802, 6.017, 25.62], [3.051, 8.504, 27.391], [4.252, 5.727, 21.412], [4.802, 0.75, 22.033], [8.177, 6.226, 15.199], [6.082, 2.964, 17.303], [9.11, 5.175, 18.695], [3.787, 0.889, 20.073], [6.908, 1.953, 23.771], [9.072, 9.749, 17.646], [6.995, 8.98, 11.782], [3.352, 7.378, 23.735], [0.299, 1.878, 16.492], [10.347, 1.834, 17.564], [6.214, 9.632, 17.001], [3.211, 3.603, 13.667], [2.443, 7.268, 18.978], [5.986, 9.778, 15.873], [5.771, 9.934, 14.742], [0.871, 0.835, 20.449], [4.13, 3.565, 18.406], [3.452, 2.436, 14.324], [3.038, 4.552, 23.711], [3.777, 2.404, 15.468], [8.163, 5.963, 22.485], [1.095, 5.548, 16.438], [9.51, 5.688, 19.663], [3.649, 7.695, 15.096], [2.819, 8.445, 14.783], [7.216, 2.264, 14.68], [6.448, 2.873, 14.057], [1.439, 6.692, 22.039], [1.309, 4.61, 17.09], [1.735, 8.267, 18.407], [4.867, 0.973, 20.708], [3.282, 1.313, 13.586], [5.095, 3.254, 17.846], [6.041, 6.642, 13.072]]}, "run_times": ["melt and quench of 2 cells with the learned potential PET-MAD, 64 runs (180 atoms): 2,877 to 6,051 s each on 4 vCPUs (AMD EPYC, Intel Xeon).", "r²SCAN relaxation, 117 runs (180 atoms): 285 to 1,718 s each on 16 vCPUs (AMD EPYC, Intel Xeon).", "HSE06 single point, 3 runs (180 atoms): 545 to 676 s each on 16 vCPUs (AMD EPYC).", "r²SCAN relaxation, 4 runs (180 atoms): 902 to 1,943 s each on 16 vCPUs (AMD EPYC, Intel Xeon)."]}